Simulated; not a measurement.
{"subject": "Segregation of In to the coincidence interface of Mo(110) with Ru(0001)", "series": ["Guests at the coincidence interface of Mo(110) with Ru(0001), in which the guest changes", "In at the interfaces of Mo (bcc), in which the other material or the faces that meet changes"], "method": "Plane-wave PAW r²SCAN, at a cutoff of 450 eV, with no spin–orbit coupling, zero-point energy or entropy. The periodic cell has 154 sites and one guest for every 1.05 nm² of the interface, 9.5 Å from its images. Its size is fixed, and its second interface, whose atoms are held, is 13.3 Å away across the Mo. The learned potential PET-MAD proposed forms at the interface from 33 starts. r²SCAN relaxed 7 of those forms, mostly the likeliest to be lowest. The perfect crystal, in a cell of 128 sites, was searched likewise. The starts had the guest both on sites and in holes, and an atom that it replaces goes to the perfect crystal. A guest beside a vacancy wasn't tried, and a large one may lie lower there. Nor was it tried on the sites of the Ru or inside that, where it may lie lower. Relaxations ran to 0.015 eV/Å, looser than the program's default, on 4 k-points with a Gaussian smearing of 0.25 eV. Each energy is a single point on 24 k-points, at a smearing of 0.15 eV, with a search for lower electronic states, extrapolated to no smearing. In those the program solves a few k-points and interpolates to the rest, which isn't its default, and the search's trials take a coarser mesh. The other cells' meshes are about as dense. The other methods are such single points on r²SCAN's lowest structures, scaled to their own volume of Mo: PBEsol (360 eV, lengths × 0.9932) and RPBE (360 eV, lengths × 1.008). Neighbours are an element's atoms up to 1.25 times as far as its nearest. A segregation energy is a form's energy less that of the guest's lowest form in the perfect crystal, so a negative one means that the interface binds it. Whether the guest would dissolve or precipitate isn't tested.", "known_errors": "In our tests on 6 cases at interfaces, twice the area moved the lowest segregation energy by 0.04 eV on average (8% of the mean size, and at most 0.11 eV), and the change in the work of separation by 0.07 eV on average (8% of the mean size, and at most 0.18 eV). Harder searches on other potentials found a form over 0.05 eV lower, in the bulk or at the interface, in none of 20 random cases, and on the faces in 4 of 20. None of those tests had a compound wire or SiO2. ", "lab_check": "Too few measurements could be compared to pass or fail our segregation energies at interfaces. Against the only one, a loosely measured enthalpy at Al's interface with Al₂O₃, r²SCAN bound the guest too weakly, by 57% of the measured size.", "clean_interface": {"method": "r²SCAN", "surface_cells_of_wire_and_partner": [15, 16], "angle_between_their_shortest_lattice_vectors_deg": 24.7, "wire_strain_percent": 0, "partner_principal_strains_percent": [3.0, 0.9], "wire_thickness_A": 13.3, "partner_thickness_A": 8.6, "wire_atoms_in_a_full_layer": 15, "wire_atoms_added_at_the_interface": 0, "wires_outer_layers": [{"atoms": 15, "spacing_from_the_partners_first_layer_A": 2.27}], "pairs_across_the_interface": {"Mo-Ru": {"shortest_A": 2.43, "within_3.6_A": {"pairs_per_nm2": 51.3, "mean_A": 2.94}}}, "work_of_separation_J_m2": 4.95, "work_of_parting_one_layer_within_the_wire_J_m2": 5.99, "found_by": "learned potentials' searches over translations and the number of the wire's atoms, with the lowest forms relaxed in r²SCAN. The orientation and termination were chosen, and the interface was kept sharp."}, "in_the_perfect_crystal": [{"form": "in place of Mo", "r²SCAN": {"site_without_the_guest": {"neighbours": "14 Mo at a mean 2.91 Å", "Voronoi_volume_A3": 15.6}, "guest_to_neighbours_A": {"Mo": [2.8, 2.8, 2.81, 2.81, 2.81, 2.81, 2.81, 2.81, 3.13, 3.13, 3.13, 3.13, 3.13, 3.13]}, "guest_Voronoi_volume_A3": 16.5, "largest_move_of_the_host_A": 0.08, "guest_Bader_charge_e": -0.07}}], "at_the_interface": [{"form": "in place of Mo, 1.1 Å from the plane", "such_places_per_nm2": 1.9, "r²SCAN": {"site_without_the_guest": {"neighbours": "1 Ru at a mean 2.43 Å and 10 Mo at a mean 2.90 Å", "Voronoi_volume_A3": 15.9}, "guest_to_neighbours_A": {"Ru": [2.56], "Mo": [2.74, 2.79, 2.8, 2.84, 2.85, 2.88, 3.06, 3.07, 3.11, 3.18]}, "guest_Voronoi_volume_A3": 17.1, "largest_move_of_the_host_A": 0.15, "guest_Bader_charge_e": 0.06, "segregation_energy_eV": -0.49}}, {"form": "in place of Mo, 1.2 Å from the plane", "such_places_per_nm2": 0.95, "r²SCAN": {"site_without_the_guest": {"neighbours": "3 Ru at a mean 2.78 Å and 10 Mo at a mean 2.89 Å", "Voronoi_volume_A3": 15.6}, "guest_to_neighbours_A": {"Ru": [2.62, 2.92, 2.92], "Mo": [2.77, 2.84, 2.84, 2.84, 2.88, 2.88, 2.98, 3.13, 3.14, 3.22]}, "guest_Voronoi_volume_A3": 16.7, "largest_move_of_the_host_A": 0.14, "guest_Bader_charge_e": 0.11, "segregation_energy_eV": -0.46}}, {"form": "in place of Mo, 1.1 Å from the plane", "such_places_per_nm2": 1.9, "r²SCAN": {"site_without_the_guest": {"neighbours": "3 Ru at a mean 2.82 Å and 10 Mo at a mean 2.91 Å", "Voronoi_volume_A3": 15.8}, "guest_to_neighbours_A": {"Ru": [2.66, 2.75, 3.2, 3.31], "Mo": [2.8, 2.8, 2.82, 2.83, 2.9, 2.91, 3.08, 3.14, 3.16, 3.17]}, "guest_Voronoi_volume_A3": 16.8, "largest_move_of_the_host_A": 0.1, "guest_Bader_charge_e": 0.13, "segregation_energy_eV": -0.45}}, {"form": "in place of Mo, 1.1 Å from the plane (the roomiest site)", "such_places_per_nm2": 0.95, "r²SCAN": {"site_without_the_guest": {"neighbours": "1 Ru at a mean 2.43 Å and 10 Mo at a mean 2.90 Å", "Voronoi_volume_A3": 15.9}, "guest_to_neighbours_A": {"Ru": [2.55], "Mo": [2.74, 2.79, 2.81, 2.82, 2.87, 2.88, 3.03, 3.09, 3.1, 3.21]}, "guest_Voronoi_volume_A3": 17.0, "largest_move_of_the_host_A": 0.15, "guest_Bader_charge_e": 0.06, "segregation_energy_eV": -0.4}}, {"form": "in place of Mo, 1.1 Å from the plane", "such_places_per_nm2": 1.9, "r²SCAN": {"site_without_the_guest": {"neighbours": "3 Ru at a mean 2.77 Å and 10 Mo at a mean 2.90 Å", "Voronoi_volume_A3": 15.5}, "guest_to_neighbours_A": {"Ru": [2.67, 2.76, 2.95], "Mo": [2.8, 2.81, 2.82, 2.85, 2.86, 2.87, 3.06, 3.15, 3.17, 3.22]}, "guest_Voronoi_volume_A3": 16.7, "largest_move_of_the_host_A": 0.14, "guest_Bader_charge_e": 0.11, "segregation_energy_eV": -0.35}}, {"form": "in place of Mo, 1.1 Å from the plane", "such_places_per_nm2": 1.9, "r²SCAN": {"site_without_the_guest": {"neighbours": "2 Ru at a mean 2.72 Å and 10 Mo at a mean 2.90 Å", "Voronoi_volume_A3": 15.7}, "guest_to_neighbours_A": {"Ru": [2.58, 2.97, 3.15], "Mo": [2.77, 2.77, 2.83, 2.85, 2.86, 2.87, 3.07, 3.08, 3.2, 3.23]}, "guest_Voronoi_volume_A3": 16.9, "largest_move_of_the_host_A": 0.15, "guest_Bader_charge_e": 0.09, "segregation_energy_eV": -0.31}}, {"form": "in place of Mo, 1.1 Å from the plane (the tightest site)", "such_places_per_nm2": 1.9, "r²SCAN": {"site_without_the_guest": {"neighbours": "3 Ru at a mean 2.77 Å and 10 Mo at a mean 2.89 Å", "Voronoi_volume_A3": 15.3}, "guest_to_neighbours_A": {"Ru": [2.66, 2.83, 2.88], "Mo": [2.77, 2.79, 2.8, 2.8, 2.83, 2.84, 3.11, 3.19, 3.21, 3.21]}, "guest_Voronoi_volume_A3": 16.5, "largest_move_of_the_host_A": 0.15, "guest_Bader_charge_e": 0.08, "segregation_energy_eV": -0.25}}], "lowest_form": {"segregation_energy_eV": {"r²SCAN": -0.49, "PBEsol": -0.46, "RPBE": -0.47}, "agreement": "The methods agree on the sign. In r²SCAN, PBEsol and RPBE the interface binds the guest. They span 0.03 eV, or 6% of the largest."}, "cohesion": {"method": "The cell is parted between its two materials by 13 Å of vacuum, with a dipole correction, and relaxed. The change in the work of separation is the guest's energy on the faces less that in its lowest form at the interface (Rice and Wang's measure), so a positive one strengthens it and a negative one embrittles it. This is ideal brittle parting, with no plasticity, and it matters only as far as the guest gathers there. r²SCAN relaxed 3 of the potential's forms on the faces. The two materials stay joined at the cell's second interface.", "lab_check": "This sort missed its lab check, of the sign of a guest's effect on adhesion. With the guest in the lowest form that counted on either face, r²SCAN (in some cases r²SCAN+rVV10) had the right sign in 12 of 13 cases where it lowers a measured adhesion, and in 6 of 11 where it raises one (3 of 11 before we found values on oxides' faces unsound, and stopped counting them). With the guest kept on the wire's face those were 9 of 13 and 9 of 11. Most of the measurements are loose, and a bare face can be far more reactive than a real one.", "with_the_guest_on_the_face_of_the_wire": {"form": "in place of Mo, 0.6 Å beyond the outermost plane of the face of Mo", "r²SCAN": {"site_without_the_guest": {"neighbours": "10 Mo at a mean 2.87 Å"}, "guest_off_that_site_A": 0.57, "guest_to_neighbours_A": {"Mo": [2.89, 2.89, 2.89, 2.89, 3.14, 3.14, 3.18, 3.18, 3.46, 3.47]}, "largest_move_of_the_host_A": 0.11, "guest_Bader_charge_e": -0.12, "change_in_work_function_eV": 0.0, "segregation_energy_eV": -2.2}, "change_in_work_of_separation_eV_per_guest": {"r²SCAN": -1.71, "PBEsol": -1.72, "RPBE": -1.72}, "at_this_coverage": {"r²SCAN": {"J_m2": -0.26, "percent_of_the_clean_work": -5.3}}, "agreement": "The methods agree on the sign. In r²SCAN, PBEsol and RPBE it lowers the work of separation of the interface. They span 0.01 eV, or 1% of the largest."}, "with_the_guest_on_the_face_of_the_other_material": {"form": "added, 2.2 Å beyond the outermost plane of the face of Ru", "r²SCAN": {"guest_to_neighbours_A": {"Ru": [2.74, 2.74, 2.76]}, "largest_move_of_the_host_A": 0.1, "guest_Bader_charge_e": 0.34, "change_in_work_function_eV": -0.28, "segregation_energy_eV": -1.83}, "change_in_work_of_separation_eV_per_guest": {"r²SCAN": -1.34, "PBEsol": -1.36, "RPBE": -1.48}, "at_this_coverage": {"r²SCAN": {"J_m2": -0.2, "percent_of_the_clean_work": -4.1}}, "agreement": "The methods agree on the sign. In r²SCAN, PBEsol and RPBE it lowers the work of this parting, which isn't the easiest. They span 0.14 eV, or 9% of the largest."}}, "structure": {"about": "The lowest form at the interface, relaxed in r²SCAN, in Å, from the guest outwards. The interface is normal to z.", "cell": [[-5.457, -7.718, 0.0], [11.824, -2.573, 0.0], [-0.055, -0.078, 21.991]], "atoms": "In 0.00 0.00 0.00; Ru 0.48 0.18 2.50; Mo -0.88 -1.30 -2.25; Mo 0.97 1.35 -2.24; Mo -2.80 0.01 0.05; Mo 1.05 -2.64 0.06; Mo -0.89 2.71 0.08; Mo 2.88 0.00 0.07; Mo -1.74 -2.51 0.06; Mo -1.75 1.30 -2.15; Mo 1.86 -1.25 -2.16; Mo 1.87 2.57 0.04; Ru -2.09 -0.96 2.36; Ru -1.88 1.69 2.27; Ru 0.11 -2.60 2.36; Ru 2.59 -1.44 2.32; Ru 0.65 2.90 2.35; Ru 2.90 1.35 2.31; Mo -3.57 2.55 0.06; Mo -3.60 -1.26 -2.18; Mo 0.05 -3.83 -2.19; Mo 0.04 0.03 -4.42; Mo 0.04 3.89 -2.18; Mo 3.68 -2.55 0.08; Mo 3.70 1.31 -2.18; Ru -1.17 0.32 4.47; Ru 1.08 -1.33 4.47; Ru 1.36 1.50 4.46; Ru -4.32 0.67 2.32; Ru -2.40 -3.73 2.22; Mo -2.68 -3.83 -2.18; Mo -2.69 0.04 -4.40; Mo 0.96 -2.54 -4.41; Mo -4.51 1.32 -2.17; Mo -4.47 -2.65 0.05; Mo -0.88 2.61 -4.41; Mo -2.68 3.89 -2.18; Mo 2.78 0.03 -4.41; Mo 2.79 -3.83 -2.18; Mo 4.53 2.61 0.05; Mo 4.61 -1.25 -2.17; Ru -1.66 4.41 2.39; Ru -1.44 -2.44 4.49; Ru 2.49 -4.14 2.25; Mo -1.79 -2.54 -4.42; Mo -5.44 0.01 0.07; Mo 1.86 2.61 -4.41; Ru -0.95 3.02 4.49; Ru -4.65 -1.96 2.38; Mo 5.59 0.11 0.05; Ru 5.07 -0.45 2.36; Ru 3.55 -0.16 4.45; Ru -3.65 -0.77 4.45; Ru -4.21 3.44 2.34; Ru -3.44 1.97 4.45; Ru 0.89 -4.02 4.43; Mo -3.59 2.60 -4.39; Mo 3.68 -2.53 -4.39; Ru 3.39 -2.87 4.46; Ru 3.86 2.59 4.44; Ru 5.51 2.36 2.34; Ru 0.45 0.19 6.54; Mo -4.51 -2.54 -4.40; Mo -6.32 -1.25 -2.16; Mo -0.88 -1.25 -6.63; Mo 0.94 1.32 -6.63; Mo 4.59 2.61 -4.41; Ru -3.92 -3.51 4.44; Mo 6.42 1.32 -2.20; Ru -2.06 -0.99 6.55; Mo -5.41 0.04 -4.40; Mo -1.79 1.33 -6.63; Mo 1.86 -1.24 -6.63; Ru -1.87 1.73 6.53; Mo 5.50 0.04 -4.40; Ru 0.17 -2.62 6.55; Ru 0.63 2.91 6.54; Ru 2.66 -1.47 6.54; Ru -3.24 4.68 4.44; Ru -6.84 -0.55 2.34; Ru 2.97 1.29 6.50; Ru -5.94 0.76 4.45; Ru 6.06 0.91 4.43; Mo -7.22 -2.47 0.08; Mo 0.03 -3.82 -6.63; Mo -3.61 -1.25 -6.63; Mo 0.03 3.90 -6.62; Mo 3.67 1.33 -6.63; Mo 7.31 2.55 0.02; Ru -4.36 0.69 6.50; Ru -2.34 -3.73 6.52; Ru -6.19 -1.97 4.46; Ru -1.65 4.46 6.55; Ru 2.49 -4.15 6.49; Mo -2.70 -3.82 -6.64; Mo -4.51 1.33 -6.63; Mo 2.77 -3.82 -6.62; Mo -2.69 3.90 -6.63; Mo 4.59 -1.24 -6.63; Ru -4.56 -2.06 6.54; Ru 5.15 -0.38 6.51; Ru -4.15 3.39 6.53; Ru -1.10 0.27 8.64; Ru 0.98 -1.27 8.63; Ru 5.45 2.39 6.53; Mo -7.23 -2.53 -4.40; Mo 0.02 0.04 -8.84; Ru 1.46 1.52 8.60; Mo 7.32 2.61 -4.40; Ru -1.42 -2.46 8.72; Mo 0.94 -2.53 -8.84; Mo -6.33 -1.24 -6.62; Mo -2.71 0.04 -8.85; Mo -0.89 2.61 -8.85; Mo 2.76 0.05 -8.85; Ru -0.96 3.00 8.72; Mo 6.40 1.33 -6.63; Ru -3.63 -0.67 8.60; Ru 3.60 -0.19 8.64; Mo -1.80 -2.53 -8.85; Mo 1.84 2.61 -8.85; Ru -6.85 -0.53 6.54; Ru -3.44 2.01 8.69; Ru 0.93 -4.03 8.62; Ru 3.44 -2.83 8.76; Ru 3.93 2.59 8.69; Mo 3.67 -2.52 -8.84; Mo -3.61 2.62 -8.86; Ru -3.95 -3.50 8.64; Mo -4.53 -2.53 -8.85; Mo 4.57 2.62 -8.86; Ru -3.23 4.70 8.62; Mo -5.42 0.05 -8.85; Mo 5.49 0.06 -8.85; Ru -5.96 0.77 8.64; Ru 6.05 0.86 8.59; Ru -6.10 -2.05 8.63; Mo 0.79 1.20 10.91; Mo -0.92 -1.29 10.94; Mo -1.87 1.28 10.90; Mo 1.87 -1.31 10.92; Mo 3.58 1.25 10.89; Mo -0.06 -3.87 10.93; Mo -0.02 3.86 10.94; Mo -3.70 -1.41 10.91; Mo -7.25 -2.52 -8.84; Mo 7.31 2.63 -8.83; Mo -4.58 1.24 10.89; Mo -2.74 3.81 10.93; Mo -2.74 -3.89 10.90; Mo 4.54 -1.28 10.93; Mo 2.67 -3.92 10.92; Mo -6.43 -1.23 10.92; Mo 6.40 1.35 10.93"}, "run_times": ["relaxations with the learned potential PET-MAD, which propose the guest's sites, 3 runs (128 to 154 atoms): 96 to 236 s each on 16 vCPUs (AMD EPYC).", "r²SCAN relaxation, 13 runs (128 to 154 atoms): 177 to 1,786 s each on 8 vCPUs (AMD EPYC, Intel Xeon).", "r²SCAN single point, with a search for lower electronic states, in the DFT code, 9 runs (128 to 154 atoms): 340 to 2,454 s each on 16 vCPUs (AMD EPYC, Intel Xeon, Intel Xeon 6975P-C).", "r²SCAN single point, with a search for lower electronic states, in the DFT code, 2 runs (128 to 154 atoms): 39 to 91 s each on one H200.", "PBEsol stresses of the perfect crystal, for its lattice, in the DFT code (1 atoms): 5 s on 16 vCPUs (AMD EPYC).", "PBEsol single point, with a search for lower electronic states, in the DFT code, 3 runs (128 to 154 atoms): 225 to 750 s each on 16 vCPUs (AMD EPYC, Intel Xeon).", "PBEsol single point, with a search for lower electronic states, in the DFT code (128 atoms): 25 s on one H200.", "RPBE stresses of the perfect crystal, for its lattice, in the DFT code (1 atoms): 4 s on 16 vCPUs (AMD EPYC).", "RPBE single point, with a search for lower electronic states, in the DFT code, 3 runs (128 to 154 atoms): 242 to 1,498 s each on 16 vCPUs (AMD EPYC, Intel Xeon, Intel Xeon 6975P-C).", "RPBE single point, with a search for lower electronic states, in the DFT code (128 atoms): 15 s on one H200.", "r²SCAN relaxation (154 atoms): 15 s on one H200.", "r²SCAN relaxation, 4 runs (154 to 155 atoms): 453 to 904 s each on 16 vCPUs (AMD EPYC, Intel Xeon).", "r²SCAN single point, with a search for lower electronic states, in the DFT code, 2 runs (154 to 155 atoms): 103 to 107 s each on one H100.", "PBEsol single point, with a search for lower electronic states, in the DFT code, 3 runs (154 to 155 atoms): 39 to 40 s each on one H100.", "RPBE single point, with a search for lower electronic states, in the DFT code, 3 runs (154 to 155 atoms): 38 to 45 s each on one H100."]}